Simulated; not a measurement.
{"formula": "Sr3Pt2P4", "space_group": "C2/m", "property": "Bader charges", "method": {"name": "r²SCAN, with Bader's analysis of the density", "program": "our DFT code", "known_error": "In our tests on over 100 crystals, our DFT code's and VASP's mean charges of an element differed by 0.01 e in the median, and by about 0.3 e at most, in perchlorates, where our DFT code's match a calculation with all the electrons."}, "notes": ["A Bader charge is not an oxidation state: in a salt it's usually smaller, and in an alloy it also counts how the atoms share the space.", "Our own script averages the atoms' charges, and gives any maximum of the density on a bond between two like atoms of a non-metal or metalloid to those atoms.", "Electrons between the atoms, as in an electride, count as an atom's unless the density has a maximum there.", "The values leave out spin–orbit coupling."], "structure": {"cell": {"a": 11.285, "b": 4.194, "c": 8.231, "beta": 95.31}, "sites": [["Sr", "2a", 0, 0, 0], ["Sr", "4i", 0.3335, 0, 0.3305], ["Pt", "4i", 0.3896, 0, 0.7199], ["P", "4i", 0.0535, 0, 0.3883], ["P", "4i", 0.2768, 0, 0.943]], "relaxed_in": "r²SCAN", "starting_structure": "a calculated one from the Alexandria database"}, "values": {"mean_charges_e": {"Sr": 1.43, "Pt": -0.9, "P": -0.62}, "mean_basin_volumes_Å3": {"Sr": 18.0, "Pt": 25.9, "P": 22.0}}, "ground_state": {"method": "r²SCAN", "program": "our DFT code", "energy_above_hull_meV_per_atom": 27, "magnetic_order": "none"}, "run_times": {"this_property": ["Our DFT code, r²SCAN single point with Bader charges (9 atoms, 480 k-points): 10 s on 16 vCPUs (AMD EPYC)."]}}